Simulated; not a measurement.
{"formula": "Ag3BrCl3", "space_group": "P2_1/m", "property": "plasma frequency and Fermi velocity", "method": {"name": "r²SCAN+rVV10", "program": "The DFT code and BoltzTraP2 26.3.1", "known_error": "In our tests on 28 metals, its plasma frequencies missed the measured ones by 13% in the median and were mostly too high, most of all in the magnets Fe and FeSn, at 1.7 and 2.6 times the measured."}, "notes": ["BoltzTraP2 interpolated the bands from 500 irreducible k-points. The sums over the Fermi surface are at 300 K, without spin–orbit coupling. The plasma frequency is Drude's, unscreened. All electrons are taken to have one mean free path λ, which isn't calculated. Correlations that make electrons heavier are left out."], "caution": "The crystal's structure or ground state is in some doubt; see the notes after the results.", "structure": {"cell": {"a": 8.46, "b": 5.253, "c": 7.803, "beta": 113.76}, "sites": [["Ag", "2e", 0.1323, 0.25, 0.4451], ["Ag", "2e", 0.124, 0.25, -0.0545], ["Ag", "2e", 0.6186, 0.25, 0.1925], ["Br", "2e", 0.367, 0.25, 0.3038], ["Cl", "2e", 0.382, 0.25, 0.8071], ["Cl", "2e", 0.8916, 0.25, 0.5792], ["Cl", "2e", 0.8639, 0.25, 0.0774]], "relaxed_in": "r²SCAN+rVV10", "starting_structure": "a calculated one from the Alexandria database"}, "values": {"plasma_frequency_eV": 2.1, "rms_fermi_velocity_1e5_m_per_s": 2.45, "resistivity_times_mean_free_path_1e-16_ohm_m2": 32.2, "lowest_plasma_frequency_eV": 0.76, "highest_plasma_frequency_eV": 3.39, "resistivity_times_mean_free_path_along_best_axis_1e-16_ohm_m2": 12.9, "resistivity_times_mean_free_path_along_worst_axis_1e-16_ohm_m2": 182}, "ground_state": {"method": "r²SCAN+rVV10", "program": "dft", "energy_above_hull_meV_per_atom": 12, "magnetic_order": "none"}, "notes_on_the_results": {"notes": ["The plasma frequency is 3.39 eV along b, 1.04 at 13° from c and 0.76 at 13° from the normal to the bc plane, with a root mean square of 2.10. On their own k-mesh, these sums have 0.64 states per eV and atom at the Fermi level.", "The resistivity times λ is 12.9 × 10⁻¹⁶ Ω m² along b, 97.7 at 11° from the normal to the ab plane and 182 at 11° from a, with a harmonic mean of 32.2.", "The remaining notes are on the crystal's structure and ground state.", "The crystal's relaxation moved far from the starting structure.", "Started from a learned potential's guess instead, DFT relaxes the crystal into another form, with space group P2_1/m and 22.91 Å³ per atom, which is 8 meV per atom lower, and which the energy above the hull doesn't count.", "By the formula's charges, there are holes on its Ag or its anions, which r²SCAN+rVV10 may spread too far. So the real crystal may have moments or a gap, as most other salts with such holes do in our calculations."]}, "run_times": {"this_property": ["r²SCAN+rVV10 single point with band energies, 5 runs (14 atoms, 144 k-points): from 13 s (bands at 78 k-points) to 54 s (bands at 320 k-points) on 16 vCPUs, summing to 2.4 min.", "BoltzTraP2, band interpolation and Boltzmann transport, 3 runs (14 atoms, 6 bands): from 2 s (78 irreducible k-points) to 3 s (500 irreducible k-points) on 4 vCPUs (AMD EPYC), summing to 7 s.", "Together these used 39 vCPU-minutes."]}}